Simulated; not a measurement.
{"formula": "Ti2O3", "space_group": "R-3c", "property": "the elastic constants, and the bulk, shear and Young's moduli, in HSE06", "method": {"name": "small strains in HSE06, starting from the crystal as relaxed in HSE06", "program": "dft", "run_in": "HSE06", "in_general": "The crystal is relaxed in HSE06, with D3 dispersion if its ground state is in HSE06+D3 or has layers, chains or molecules, and strained slightly along each independent direction, in its magnetic order. Each cell's atoms are relaxed on a coarse k-mesh, and r²SCAN's change of stress on a fine one corrects for that, except in magnetic, correlated or nearly gapless insulators. The moduli are Hill's means at 0 K. The DFT code relaxes the crystal and each strained cell's atoms, and gives the stresses. Our own scripts combine them and fit the constants."}, "caution": "Some of these results are doubtful; see the notes after them.", "structure": {"cell": {"a": 5.191, "c": 13.539}, "sites": [["Ti", "12c", 0, 0, 0.1531], ["O", "18e", 0.3101, 0, 0.25]], "relaxed_in": "HSE06", "starting_structure": "a measured one from the Crystallography Open Database"}, "values": {"bulk_modulus_in_HSE06_in_GPa": null, "shear_modulus_in_HSE06_in_GPa": null, "Young's_modulus_in_HSE06_in_GPa": null}, "notes_on_the_results": {"notes": ["There are no reliable elastic constants in HSE06. A strained cell lies 0.5 meV per atom lower than it would if its stress were linear in the strain, so the stresses give no reliable elastic constants. That can happen where a strain lets an open shell's orbitals or spins settle into another state, or where the crystal is near an instability.", "A linear fit to the stresses all the same gives, in GPa, C₁₁ = 342, C₁₂ = 141, C₁₃ = 141, C₃₃ = 293, C₄₄ = 62.8, C₁₄ = 2.7 (atoms relaxed under strains of about 1%, x along a and y in the plane of a and b, averaged over magnetic domains). Hill's mean of those gives a bulk modulus of 202 GPa and a shear modulus of 80.2 GPa. These numbers may be far off, and don't count as results."]}, "run_times": {"this_calculation": ["HSE06 relaxation in a fixed cell for the elastic constants, 9 runs (20 atoms, 75 k-points, spin-polarised): from 22 min (7 steps) to 1.7 h (8 steps) on 16 vCPUs, summing to 7.3 h."]}}